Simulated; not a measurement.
{"formula": "Ga3Al", "space_group": "Cmmm", "property": "Bader charges", "method": {"name": "r²SCAN, with Bader's analysis of the density", "program": "our DFT code", "known_error": "In our tests on over 100 crystals, our DFT code's and VASP's mean charges of an element differed by 0.01 e in the median, and by about 0.3 e at most, in perchlorates, where our DFT code's match a calculation with all the electrons."}, "notes": ["Sites are numbered by element in the order of the structure's list, and are given only where an element's atoms differ by 0.05 e or more.", "A Bader charge is not an oxidation state: in a salt it's usually smaller, and in an alloy it also counts how the atoms share the space.", "Our own script averages the atoms' charges, and gives any maximum of the density on a bond between two like atoms of a non-metal or metalloid to those atoms.", "Electrons between the atoms, as in an electride, count as an atom's unless the density has a maximum there."], "values": {"mean_charges_e": {"Ga": -0.2, "Al": 0.61}, "charges_of_unlike_sites_e": {"Ga1": -0.11, "Ga2": -0.25}, "mean_basin_volumes_Å3": {"Ga": 18.1, "Al": 14.4}}, "structure": {"cell": {"a": 5.8, "b": 8.022, "c": 2.947}, "sites": [["Ga", "2a", 0, 0, 0], ["Ga", "4f", 0.25, 0.25, 0.5], ["Al", "2b", 0.5, 0, 0]], "relaxed_in": "r²SCAN", "starting_structure": "a calculated one from the Alexandria database"}, "ground_state": {"method": "r²SCAN", "program": "our DFT code", "energy_above_hull_meV_per_atom": 126, "magnetic_order": "none"}, "run_times": {"this_property": ["Our DFT code, r²SCAN single point with Bader charges (4 atoms, 2,970 k-points): 25 s on 4 vCPUs (AMD EPYC)."]}}